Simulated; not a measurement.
{"formula": "Nb2Ru3Zn2", "space_group": "C2/m", "property": "optical response and colour of a metal", "method": {"name": "r²SCAN", "program": "dft", "known_error": "In our tests on 21 metals, its reflectance near 633 nm missed the measured one by 4 percentage points in the median, but by 19 to 28 in copper, TiN and AuAl₂, and in an earlier test by 38 in VN."}, "notes": ["The spectrum is that of independent particles, without local fields or spin–orbit coupling. The free electrons' damping isn't calculated, but taken as 0.1 eV. The transitions between bands are smeared by 0.1 eV, and their lifetimes, which would smooth peaks and dips, are left out.", "A reflectance is a flat surface's at normal incidence, and the colour is that of its mirror reflection in daylight. They and ε are means over polarisations. The film is free-standing and has that mean ε, and the sunlight is AM1.5G. The sphere is far smaller than the wavelength, and a value for a range is a mean over photon energy.", "The lowest plasmon is taken as the first energy at which ε₁ rises through zero with an ε₂ under 2, or under 5 if that zero is sharp. The strongest peak of energy loss can lie far higher. Over 8 eV ε₁ often grazes zero, so the plasmon can be many eV wide, and another zero could have counted. Its energy hasn't been tested against measurement."], "structure": {"cell": {"a": 7.621, "b": 4.4, "c": 7.196, "beta": 118.38}, "sites": [["Nb", "4i", 0.2599, 0, 0.8379], ["Ru", "2a", 0, 0, 0], ["Ru", "4i", 0.4483, 0, 0.2563], ["Zn", "4i", 0.1806, 0, 0.4069]], "relaxed_in": "r²SCAN", "starting_structure": "a calculated one from the Alexandria database"}, "values": {"unscreened_plasma_energy_of_free_electrons_eV": 3.14, "least_unscreened_plasma_energy_over_polarisations_eV": 2.77, "polarisation_of_plasmon_and_onset": "in the direction in which the crystal conducts best", "lowest_plasmon_eV": 13.42, "interband_onset_eV": null, "reflectance_percent": {"450 nm": 58, "550 nm": 56, "633 nm": 57, "650 nm": 57}, "permittivity_at_633_nm": {"ε1": 16, "ε2": 32}, "interband_ε2": {"0.5 eV": 53, "0.75 eV": 28, "1 eV": 27, "1.25 eV": 26, "1.5 eV": 26, "2 eV": 32, "3 eV": 34, "5 eV": 12}, "colour_CIELAB": {"L*": 80, "a*": 1, "b*": -1, "C*": 2}, "sunlight_absorbed_by_an_opaque_piece_percent": 43, "daylight_through_a_10_nm_film_percent": 13, "width_of_hyperbolic_range_eV": 0.0, "absorption_of_a_small_sphere_in_water_um2_per_um3": {"400 to 700 nm": 7.3, "700 to 1350 nm": 3.2}, "mean_interband_ε2_from_800_to_2500_nm": 29}, "ground_state": {"method": "r²SCAN", "program": "dft", "energy_above_hull_meV_per_atom": 80, "magnetic_order": "none"}, "notes_on_the_results": {"notes": ["The free electrons' plasma energy is 3.14 eV (3.8 at 56° from c, 2.8 at 28° from a and 2.8 along b). The plasmon is given for light polarised in the direction in which the crystal conducts best. That polarisation's ε₁ first rises through zero at 1.01 eV, but with an ε₂ of 27 that is too damped to count as a plasmon. The lowest zero that is sharp, or has little loss, is the plasmon at 13.42 eV.", "Up to 8 eV, the mean ε₂ of the transitions between bands has a local peak of 35 at 2.9 eV. For light polarised in the direction in which the crystal conducts best, the ε₂ of the transitions between bands is already over 1 at 0.3 eV, the lowest energy that is looked at, so no onset is given. A clear window, in which it stays under 1 just above the plasmon, is looked for only where the plasmon lies under 5 eV.", "At 633 nm, depending on the polarisation, the reflectance runs from 54 to 58%, a contrast of 4 points.", "The absorption of a small sphere of it in water has no strong, clear peak between 0.5 and 5 eV, but rises to 44 μm² per μm³ by 5 eV. The sphere's plasmon needs ε₁ near −3.5 and a small ε₂.", "From 0.40 eV to 1.06 eV, ε₁ is negative for one polarisation and positive for another, and that is the widest of several such stretches. But to count as hyperbolic it has to be larger in size than ε₂ in both, and no such range is 0.05 eV wide. Within that stretch it comes nearest at 0.73 eV, where ε is −30 + 43i at 42° from c and 17 + 25i along b."]}, "run_times": {"this_property": ["r²SCAN single point with independent-particle optics (7 atoms, 576 k-points, 144-point k-mesh for the optics, 108 bands, k·p interpolation between the k-points): 99 s on 4 vCPUs (Intel Xeon)."]}}